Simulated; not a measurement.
{"formula": "HfRuPt2", "space_group": "P4/mmm", "property": "plasma frequency and Fermi velocity", "method": {"name": "r²SCAN", "program": "The DFT code and BoltzTraP2 26.3.1", "known_error": "In our tests on 28 metals, its plasma frequencies missed the measured ones by 13% in the median and were mostly too high, most of all in the magnets Fe and FeSn, at 1.7 and 2.6 times the measured."}, "notes": ["BoltzTraP2 interpolated the bands from 294 irreducible k-points. The sums over the Fermi surface are at 300 K, without spin–orbit coupling. The plasma frequency is Drude's, unscreened. All electrons are taken to have one mean free path λ, which isn't calculated. Correlations that make electrons heavier are left out."], "structure": {"cell": {"a": 3.914, "c": 4.079}, "sites": [["Hf", "1a", 0, 0, 0], ["Ru", "1c", 0.5, 0.5, 0], ["Pt", "2e", 0, 0.5, 0.5]], "relaxed_in": "r²SCAN", "starting_structure": "a calculated one from the Alexandria database"}, "values": {"plasma_frequency_eV": 4.98, "rms_fermi_velocity_1e5_m_per_s": 5.07, "resistivity_times_mean_free_path_1e-16_ohm_m2": 10.7, "lowest_plasma_frequency_eV": 4.62, "highest_plasma_frequency_eV": 5.63, "resistivity_times_mean_free_path_along_best_axis_1e-16_ohm_m2": 8.52, "resistivity_times_mean_free_path_along_worst_axis_1e-16_ohm_m2": 12.3}, "ground_state": {"method": "r²SCAN", "program": "dft", "energy_above_hull_meV_per_atom": 35, "magnetic_order": "none"}, "notes_on_the_results": {"notes": ["The plasma frequency is 4.62 eV in the ab plane and 5.63 along c, with a root mean square of 4.98. On their own k-mesh, these sums have 0.58 states per eV and atom at the Fermi level.", "The resistivity times λ is 12.3 × 10⁻¹⁶ Ω m² in the ab plane and 8.52 along c, with a harmonic mean of 10.7."]}, "run_times": {"this_property": ["r²SCAN single point with band energies, 3 runs (4 atoms, 686 k-points): from 9 s (bands at 120 k-points) to 15 s (bands at 320 k-points) on 4 vCPUs (AMD EPYC), summing to 35 s.", "BoltzTraP2, band interpolation and Boltzmann transport, 2 runs (4 atoms, 5 bands): 7 s (120 irreducible k-points) and 8 s (294 irreducible k-points) on 4 vCPUs (Intel Xeon).", "Together these used 3.3 vCPU-minutes."]}}